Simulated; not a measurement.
{"what": "The passage of one W atom through monolayer 1H-MoS₂ with two S vacancies, one in each face and as close as they can be, at 4% biaxial tension.", "series": ["Metals through monolayer 1H-MoS₂ with two S vacancies, one in each face and as close as they can be, at 4% biaxial tension (the metal changes)", "W through monolayer 1H-MoS₂ with two S vacancies, one in each face and as close as they can be, under biaxial tension (the strain changes)"], "method": "Plane-wave PAW DFT in our DFT code, with a smooth cutoff about 450 eV, Gaussian smearing of 0.01 eV, a dipole correction and a search for lower electronic states at each minimum and top. Structures, and every value that names no other method, are from r²SCAN+rVV10 on Γ alone, at its own lattice constant. The values of HSE06+rVV10, rev-vdW-DF2, RPBE are single points at those structures, and not their own minima or saddles. HSE06's rVV10 has our DFT code's own fitted damping. RPBE has no dispersion. Each value under energies includes the change that r²SCAN+rVV10 gave on a Γ-centred 3×3 k-mesh. The periodic cell is neutral, with one guest, and the sheet free-standing, with no substrate, metal film or field. Energies are static, with no zero-point or thermal terms, and with collinear spin and no spin–orbit coupling.", "search": "The learned potential PET-MAD-S 1.6 proposed the structures: it dropped the atom on up to ten spots of each face (or of one, where they're alike) and put it at 16 random places in the sheet, all within 2.5 Å of the defect's middle, and relaxed 7 ways through, of which 1 had its minima relaxed in DFT. The minima and tops given here were then relaxed in r²SCAN+rVV10, with every atom free and the cell fixed, the tops by a climbing elastic band. The atom was also dropped into the widest channel in r²SCAN+rVV10 itself. The path is the lowest over all those hops, which may be joined through copies by symmetry. Hops that looked far lower than the highest weren't climbed. No path was tried on which the atom stays behind in place of one of the sheet's, so a lower route may exist. The landings and the path were chosen on the coarser k-mesh. In choosing the deepest minimum, one more within 0.15 eV of the lowest was also compared on the finer one.", "lab_check": "The barriers are unchecked, as we found no measured one for a metal's passage through a known opening. Against related measurements, mostly on supported sheets or bulk crystals, r²SCAN+rVV10 missed two of our marks. Taking a top under the free atom's energy plus 0.3 eV as passable, it gave 4 of 5 reported outcomes (3 of them inferred with DFT's help), but not the only one that was blocked, Au at bilayer silica. For K on graphene it gave a binding 46% (0.46 eV) stronger, and a height just over 7% lower, than those on graphite, against marks of 25% and 7%. It met our marks on 6 bond lengths in graphene's holes (1.2% off on average; 4 are EXAFS fits of N-doped carbon powders) and on adatoms' sites and magnetism (5 of 6 right, but not Co's site).", "known_errors": "The search can miss a lower path or minimum. A second one, with other random starts and twice the effort, moved 5 of 58 random cases' barriers by over 0.1 eV: one down by 0.4 eV (53%), and four up by 8 to 14%. Another learned potential led DFT to a barrier over 0.1 eV lower in 2 of 27 (by 4 to 5%), and to such a deeper minimum in 1 of 28 (by 7% of its binding). Cells about twice as large moved 10 barriers by 0.05 eV on average (1.5% of their mean, but 45% of the smallest), and their binding energies by up to 7%, though the cases that depend most on the k-mesh weren't among them. In 4 cases VASP, on the same structures, differed by up to 0.02 eV in the barrier (at most 8%) and up to 0.13 eV in the binding energy (29% of that one).", "definitions": "A minimum counts if the guest has pulled none of the sheet's atoms from its place and lies within 3.3 Å of the defect's axis, or else only where no other was found. A landing is the lowest such one that an atom dropped from that side relaxed into, which can lie within the sheet, or at which the proposed paths stopped at over 2.1 Å from the middle on that side, if the way from there has the same top. A barrier is the path's top over that landing, so it leaves out the energy to get away again afterwards. The binding energy is the free atom's and the empty sheet's, less that of the deepest minimum that counts, which needn't lie on the path. A height is over the sheet's middle plane, as that lies about the atom. The solid metal is bcc W.", "empty_sheet": {"cell": "Mo27S52", "unstrained_lattice_constant_A": 3.172, "faces_are_alike": true, "widest_straight_channel_radius_to_the_nuclei_A": 1.82, "cell_moment_muB": {"r²SCAN+rVV10": 0.0, "HSE06+rVV10": 0.0, "rev-vdW-DF2": 0.0, "RPBE": 0.0}, "highest_filled_and_lowest_empty_level_from_the_upper_vacuum_eV": {"r²SCAN+rVV10": [-5.85, -5.18], "HSE06+rVV10": [-6.15, -5.05]}, "about": "This is the lowest form that was found from starts near the plain cut. One whose atoms have hopped to other sites could be lower.", "largest_move_as_the_opening_relaxed_A": 0.15}, "free_atom_moment_muB": {"r²SCAN+rVV10": 6.0, "HSE06+rVV10": 6.0, "rev-vdW-DF2": 6.0, "RPBE": 6.0}, "outcome": "In r²SCAN+rVV10 the cell's moment is 0 μB at the upper landing and 2 at the top, so the barrier assumes that the spin changes freely on the way.", "energies": {"barrier_from_above_eV": {"r²SCAN+rVV10": 1.79, "HSE06+rVV10": 1.67, "rev-vdW-DF2": 1.8, "RPBE": 2.07}, "binding_energy_eV": {"r²SCAN+rVV10": 6.35, "HSE06+rVV10": 6.7, "rev-vdW-DF2": 6.82, "RPBE": 5.53}, "top_over_the_free_atom_eV": {"r²SCAN+rVV10": -4.55, "HSE06+rVV10": -5.03, "rev-vdW-DF2": -5.02, "RPBE": -3.46}, "deepest_minimum_over_the_solid_metal_eV": {"r²SCAN+rVV10": 2.01}, "top_over_the_solid_metal_eV": {"r²SCAN+rVV10": 3.81}}, "agreement": {"barrier_from_above": "The 4 functionals span 0.40 eV (22% of r²SCAN+rVV10's value), and agree on the sign.", "binding_energy": "The 4 functionals span 1.29 eV (20% of r²SCAN+rVV10's value), and agree on the sign.", "top_over_the_free_atom": "The 4 functionals span 1.57 eV (35% of r²SCAN+rVV10's value), and agree on the sign."}, "rates": {"about": "log₁₀ of the passages a second of an atom at the upper landing, by Arrhenius's law with an assumed, and not calculated, attempt frequency of 10¹³ per second. It leaves out getting away on the far side, and the atom's leaving by easier ways.", "at_100_C": {"r²SCAN+rVV10": -11.2, "HSE06+rVV10": -9.6, "rev-vdW-DF2": -11.3, "RPBE": -15.0, "spread_in_decades": 5.4}, "at_400_C": {"r²SCAN+rVV10": -0.4, "HSE06+rVV10": 0.5, "rev-vdW-DF2": -0.5, "RPBE": -2.5, "spread_in_decades": 3.0}}, "landing_from_above": {"height_A": 1.3, "nearest_neighbours_A": {"Mo": [2.4, 2.42, 2.64], "S": [2.65, 2.69]}, "guest_hirshfeld_moment_muB": 0.0, "guest_bader_charge_e": 0.32, "largest_move_of_a_sheet_atom_A": 0.45, "cell_moment_muB": {"r²SCAN+rVV10": 0.0, "HSE06+rVV10": 0.0, "rev-vdW-DF2": 0.0, "RPBE": 0.0}, "highest_filled_and_lowest_empty_level_from_the_upper_vacuum_eV": {"r²SCAN+rVV10": [-5.62, -5.05], "HSE06+rVV10": [-5.91, -4.97]}}, "top_of_the_path": {"height_A": 0.0, "nearest_neighbours_A": {"Mo": [2.35, 2.35, 2.35]}, "guest_hirshfeld_moment_muB": 0.24, "guest_bader_charge_e": 0.18, "largest_move_of_a_sheet_atom_A": 0.6, "cell_moment_muB": {"r²SCAN+rVV10": 2.0, "HSE06+rVV10": 2.0, "rev-vdW-DF2": 2.0, "RPBE": 2.0}, "highest_filled_and_lowest_empty_level_from_the_upper_vacuum_eV": {"r²SCAN+rVV10": [-5.79, -5.43], "HSE06+rVV10": [-6.1, -5.41]}, "energy_of_bending_the_sheet_alone_eV": 1.83}, "path": {"about": "From above to below, in r²SCAN+rVV10, without the finer mesh. Energies count from the landing from above, and the images' include the smearing's entropy.", "steps": [{"minimum_eV": 0.0, "height_A": 1.3, "nearest_neighbours_A": {"Mo": [2.4, 2.42, 2.64], "S": [2.65, 2.69]}}, {"hop": "climbed", "top_eV": 0.11, "images_height_A": [1.3, 1.33, 1.34, 1.35, 1.35], "images_eV": [0.0, 0.04, 0.1, 0.11, 0.02], "images_cell_moment_muB": [0.0, 0.0, 0.0, 0.0, 2.0]}, {"minimum_eV": 0.02, "height_A": 1.35, "nearest_neighbours_A": {"Mo": [2.45, 2.45, 2.45]}}, {"hop": "climbed", "top_eV": 1.7, "images_height_A": [1.35, 0.9, 0.0, -0.56, -1.06, -1.35], "images_eV": [0.02, 0.73, 1.7, 1.43, 0.4, 0.02], "images_cell_moment_muB": [2.0, 2.0, 2.0, 2.0, 2.0, 2.0]}, {"minimum_eV": 0.02, "height_A": -1.35, "nearest_neighbours_A": {"Mo": [2.45, 2.45, 2.45]}}, {"hop": "a copy of another by symmetry", "top_eV": 0.11, "images_height_A": [-1.35, -1.35, -1.34, -1.33, -1.3], "images_eV": [0.02, 0.11, 0.1, 0.04, 0.0], "images_cell_moment_muB": [2.0, 0.0, 0.0, 0.0, 0.0]}, {"minimum_eV": 0.0, "height_A": -1.3, "nearest_neighbours_A": {"Mo": [2.4, 2.42, 2.64], "S": [2.65, 2.69]}}], "crosses_this_far_from_the_axis_A": 0.0}, "structures": {"about": "Cartesian positions in Å, from r²SCAN+rVV10, of the guest and of 24 of the sheet's atoms about its way.", "cell": [[14.847, 8.572, 0.0], [-14.847, 8.572, 0.0], [0.0, 0.0, 17.0]], "empty": ["Mo 3.23 -1.87 0.00", "Mo 1.52 0.88 0.00", "S 3.18 0.02 1.52", "S 3.18 0.02 -1.52", "Mo 4.91 0.96 0.00", "Mo -1.52 0.88 0.00", "Mo -3.28 3.77 0.00", "S -1.61 2.75 1.52", "S -1.61 2.75 -1.52", "Mo 0.00 3.73 0.00", "S 1.61 2.75 1.52", "S 1.61 2.75 -1.52", "Mo 3.28 3.77 0.00", "Mo -1.62 -4.73 0.00", "Mo -3.23 -1.87 0.00", "S -1.57 -2.77 1.52", "S -1.57 -2.77 -1.52", "Mo 1.62 -4.73 0.00", "Mo 0.00 -1.75 0.00", "S 1.57 -2.77 1.52", "S 1.57 -2.77 -1.52", "Mo -4.91 0.96 0.00", "S -3.18 0.02 1.52", "S -3.18 0.02 -1.52"], "landing_from_above": ["W 0.01 0.61 1.28", "Mo 3.37 -1.88 0.00", "Mo 1.94 0.88 -0.13", "S 3.43 0.00 1.48", "S 3.49 -0.11 -1.67", "Mo 5.05 0.93 -0.07", "Mo -1.93 0.92 -0.13", "Mo -3.33 3.78 0.00", "S -1.64 2.73 1.52", "S -1.67 2.86 -1.54", "Mo -0.01 3.77 0.02", "S 1.61 2.71 1.52", "S 1.66 2.85 -1.53", "Mo 3.32 3.77 0.00", "Mo -1.64 -4.69 0.03", "Mo -3.36 -1.87 0.00", "S -1.65 -2.75 1.58", "S -1.60 -2.73 -1.45", "Mo 1.64 -4.70 0.03", "Mo 0.00 -1.76 0.13", "S 1.65 -2.75 1.57", "S 1.61 -2.73 -1.45", "Mo -5.05 0.93 -0.07", "S -3.42 0.02 1.48", "S -3.47 -0.10 -1.66"], "top_of_the_path": ["W 0.00 0.00 0.00", "Mo 3.32 -1.92 0.00", "Mo 2.03 1.17 0.00", "S 3.42 -0.02 1.55", "S 3.42 -0.02 -1.55", "Mo 5.06 0.93 0.00", "Mo -2.03 1.17 0.00", "Mo -3.33 3.92 0.00", "S -1.69 2.97 1.55", "S -1.69 2.97 -1.55", "Mo 0.00 3.83 0.00", "S 1.69 2.97 1.55", "S 1.69 2.97 -1.55", "Mo 3.33 3.92 0.00", "Mo -1.73 -4.85 0.00", "Mo -3.32 -1.92 0.00", "S -1.73 -2.95 1.55", "S -1.72 -2.95 -1.55", "Mo 1.73 -4.85 0.00", "Mo 0.00 -2.35 0.00", "S 1.73 -2.95 1.55", "S 1.72 -2.95 -1.55", "Mo -5.06 0.93 0.00", "S -3.42 -0.02 1.55", "S -3.42 -0.02 -1.55"]}, "run_times": ["relaxation with r²SCAN+rVV10 in our DFT code (3 atoms): 6 s on 8 vCPUs (AMD EPYC).", "starting structures, relaxed by the learned potential PET-MAD-S 1.6 (79 atoms): 63 s on 4 vCPUs (AMD EPYC).", "r²SCAN+rVV10 relaxations in our DFT code, with searches for lower electronic states, 18 runs (79 to 80 atoms): 174 to 1,732 s each on 16 vCPUs (AMD EPYC, Intel Xeon).", "a search for resting places and paths, by the learned potential PET-MAD-S 1.6 (80 atoms): 627 s on 8 vCPUs (AMD EPYC).", "r²SCAN+rVV10 climbing elastic band in our DFT code, with a search for lower electronic states at its top, 2 runs (80 atoms): 1,253 to 3,314 s each on 16 vCPUs (AMD EPYC, Intel Xeon).", "single points in our DFT code, with searches for lower electronic states, by r²SCAN+rVV10, rev-vdW-DF2, RPBE, 5 runs (1 to 80 atoms): 36 to 6,579 s each on 16 vCPUs (AMD EPYC, AMD EPYC 9755, Intel Xeon).", "HSE06+rVV10 single point in our DFT code, started from r²SCAN+rVV10's, with searches for lower electronic states, 2 runs (80 atoms): 65 to 114 s each on one H100.", "single points in our DFT code, with searches for lower electronic states, by r²SCAN+rVV10 (79 atoms): 440 s on 16 vCPUs (Intel Xeon).", "HSE06+rVV10 single point in our DFT code, started from r²SCAN+rVV10's, with searches for lower electronic states, 2 runs (1 to 79 atoms): 16 to 59 s each on one H200.", "r²SCAN+rVV10 relaxation of the solid metal in our DFT code (1 atoms): 9 s on 8 vCPUs (AMD EPYC)."]}